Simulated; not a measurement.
{"formula": "Li2TiSiO5", "space_group": "P4/nmm", "property": "spin–orbit splittings at the band edges", "method": {"name": "r²SCAN with spin–orbit coupling", "program": "dft", "known_error": "In our tests on 11 semiconductors with no atom heavier than tellurium, r²SCAN's split-off energies were typically 5% under the measured ones (in Carrier and Wei, arXiv:cond-mat/0403409), while its gaps are usually too narrow, and its spin splittings have had only one test against measurement (Sakano et al., arXiv:1205.3005)."}, "notes": ["The bands, and so the gap, were made self-consistent with spin–orbit coupling, with no atom moved.", "The crystal has an inversion, which with time reversal keeps every level twofold, so no band's spins are split.", "The remaining notes are on the crystal's structure and ground state.", "In a wide-gap oxide of Ti, V, Nb, Ta, Mo or W, the gap in r²SCAN is typically 0 to 15% below the measured edge of absorption, by our tests."], "values": {"r²SCAN_gap_without_the_coupling_eV": 3.84, "r²SCAN_gap_with_the_coupling_eV": 3.84, "valence_top_at": "Γ", "conduction_bottom_at": "M", "valence_spin_splitting_meV": 0, "valence_spin_splitting_coefficient_α_eV_Å": 0, "conduction_spin_splitting_meV": 0, "conduction_spin_splitting_coefficient_α_eV_Å": 0}, "structure": {"origin_choice": 2, "cell": {"a": 6.426, "c": 4.394}, "sites": [["Li", "4d", 0, 0, 0], ["Ti", "2c", 0.25, 0.25, 0.4035], ["Si", "2b", 0.75, 0.25, 0.5], ["O", "2c", 0.25, 0.25, 0.792], ["O", "8i", 0.25, 0.5449, 0.2824]], "relaxed_in": "r²SCAN", "starting_structure": "a calculated one from the Materials Project"}, "ground_state": {"method": "r²SCAN", "program": "dft", "energy_above_hull_meV_per_atom": 0, "magnetic_order": "none"}, "notes_on_the_results": {"notes": ["Without the coupling, neither edge is a threefold level that lies clear of the other bands, so no split-off energy is given."]}, "run_times": {"this_property": ["r²SCAN+SOC single point with band energies (18 atoms, 48 k-points, with a search for the band edges over many further k-points): 8 s on 16 vCPUs (AMD EPYC)."]}}